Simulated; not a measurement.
{"formula": "ZnAlAsS", "space_group": "R3m", "property": "quasiparticle band gap", "method": {"name": "G₀W₀ from r²SCAN, without phonons or spin–orbit coupling, but for the values that name the coupling", "program": "dft", "known_error": "In our tests on 44 semiconductors without heavy atoms, none an oxide, G₀W₀ from r²SCAN missed the measured band gap by 0.15 eV on average, and was more often too wide."}, "notes": ["For the gap with spin–orbit coupling, each band edge is moved as the coupling moves it in r²SCAN.", "The DFT code gives the quasiparticle levels, and our own scripts extrapolate them in plane waves and k-points and interpolate them onto a denser mesh of k-points."], "values": {"band_gap_eV": 2.68, "gap_type": "direct", "valence_top_at": "Γ", "conduction_bottom_at": "Γ", "least_direct_gap_eV": 2.68, "numerical_error_eV": 0.06, "quasiparticle_weight_at_valence_top": 0.79, "quasiparticle_weight_at_conduction_bottom": 0.81, "gap_between_the_same_states_in_r²SCAN_eV": 1.82, "gap_between_the_same_states_with_bare_exchange_eV": 7.7, "band_gap_with_spin_orbit_eV": 2.59, "least_direct_gap_with_spin_orbit_eV": 2.59}, "structure": {"cell": {"a": 3.932, "c": 19.068}, "sites": [["Zn", "3a", 0, 0, 0], ["Al", "3a", 0, 0, 0.4972], ["As", "3a", 0, 0, 0.8733], ["S", "3a", 0, 0, 0.3762]], "relaxed_in": "r²SCAN", "starting_structure": "a calculated one from the Alexandria database"}, "ground_state": {"method": "r²SCAN", "program": "dft", "energy_above_hull_meV_per_atom": 3, "band_gap_eV": 1.82, "magnetic_order": "none"}, "notes_on_the_results": {"notes": ["On 128 k-points, with the screening and the empty bands cut off at 100 eV, G₀W₀'s gap is an unconverged 2.55 eV. Extrapolating the mesh, from 32 and 128 points, changes that by +0.03 eV. Extrapolating the basis, by runs with harder PAW files and cutoffs of up to 400 eV on a coarser mesh, and by a remainder that is fitted to higher cutoffs in small cells, changes it by +0.10 eV. The numerical error is about ±0.06 eV, mostly from the basis."]}, "run_times": {"this_property": ["G₀W₀@r²SCAN quasiparticle energies with their ground state, 6 runs (4 atoms): from 6 s (4 k-points, 211 bands, 100 eV screening cutoff) to 23 s (128 k-points, 211 bands, 100 eV screening cutoff) on 4 vCPUs (AMD EPYC), summing to 76 s.", "r²SCAN single point with band energies (4 atoms, 108 k-points, bands at 16 k-points): 5 s on 4 vCPUs (AMD EPYC).", "r²SCAN+SOC single point with band energies (4 atoms, 108 k-points, with a search for the band edges over many further k-points): 11 s on 4 vCPUs (AMD EPYC).", "Together these used 6.1 vCPU-minutes."]}}